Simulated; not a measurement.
{"formula": "Ba2Cu3O5", "space_group": "Immm", "property": "magnetic ground state among collinear orders", "method": {"name": "r²SCAN", "program": "dft", "known_error": "On oxides and halides that come out as metals without a U in our tests, it told rightly whether a magnet has a net moment or is an antiferromagnet in 25 of 44, and gave moments to 32 of 38 that have no magnetic order. Its competing phases and elements may have used one too. Put on one zero, their energies agreed within 0.13 meV per atom in nine of ten, but about one magnetic run in fifty ended in another state."}, "notes": ["The moments are spins alone, and a site's is that within a sphere whose radius is about 0.4 of its atom's shortest bond.", "A label such as Cu2 counts that element's sites, in the structure's order.", "Without a U, r²SCAN can turn an insulating oxide or halide with moments into a metal.", "r²SCAN can give a metal moments that are too large, or that the real one lacks, and can choose the wrong order."], "caution": "Some of these results are doubtful; see the notes after them.", "values": {"magnetic_order": "antiferromagnetic", "kind_of_order_is_decided_in_this_method": true, "net_moment_μB_per_formula_unit": 0.0, "site_moments_μB": {"Cu2": [0.47, -0.47], "O3": [0.12, -0.12]}, "list_of_orders": [{"order": "the ground state's order (spins opposed in half of the Cu2–Cu2 pairs at 2.96 Å, none at 3.79 Å, all at 3.97 Å and all at 8.04 Å)", "energy_meV_per_magnetic_atom": -37}, {"order": "spins opposed in half of the Cu2–Cu2 pairs at 2.96 Å, none at 3.79 Å, all at 3.97 Å and none at 8.04 Å", "energy_meV_per_magnetic_atom": -37}, {"order": "spins opposed in half of the Cu2–Cu2 pairs at 2.96 Å, all at 3.79 Å, none at 3.97 Å and none at 8.04 Å", "energy_meV_per_magnetic_atom": -27}, {"order": "spins opposed in half of the Cu2–Cu2 pairs at 2.96 Å, all at 3.79 Å, all at 3.97 Å and none at 8.04 Å", "energy_meV_per_magnetic_atom": -27}, {"order": "parallel spins", "energy_meV_per_magnetic_atom": 0}]}, "structure": {"cell": {"a": 3.775, "b": 3.98, "c": 18.369}, "sites": [["Ba", "4i", 0, 0, 0.3907], ["Cu", "2a", 0, 0, 0], ["Cu", "4i", 0, 0, 0.2216], ["O", "2d", 0.5, 0, 0.5], ["O", "4i", 0, 0, 0.103], ["O", "4j", 0.5, 0, 0.2547]], "relaxed_in": "r²SCAN", "starting_structure": "a calculated one from the Open Quantum Materials Database"}, "ground_state": {"method": "r²SCAN", "program": "dft", "energy_above_hull_meV_per_atom": 53}, "notes_on_the_results": {"notes": ["By their coarse meshes of k-points, the list's energies can be several meV off.", "Another structure of this formula, one built by analogy in space group Cmmm, lies 24 meV per atom below the crystal.", "Spins are opposed in half of the Cu2–Cu2 pairs at 2.93 Å and in none at 3.77 Å. The spins form (011) layers 1.7 to 2.2 Å apart, two up and two down. The pairs that O bridges at over 140° are Cu–O–Cu at 3.77 Å (144°), all parallel; and Cu–O–Cu at 3.98 Å (155°), all opposed.", "This is the lowest state found from 13 collinear starts. The list's distances and energies, per magnetic atom, are from rougher runs with fewer k-points, on the structure relaxed from parallel spins. With the two compared states relaxed and with the full k-points, this state lies 44 meV per magnetic atom below parallel spins. The list leaves out further states, from +0.1 up. The atoms that count as magnetic here are 2/3 of the Cu."]}}